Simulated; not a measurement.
{"formula": "C4H4CoN2O6V2", "space_group": "C2/c", "property": "orbital make-up of the electronic states", "method": {"name": "r²SCAN+rVV10, with Löwdin's projections of the states", "program": "our DFT code", "known_error": "In our tests on 61 crystals, our DFT code and VASP agreed within 0.05 eV on a centre and 1 point on a share nine times in ten, but another choice of orbitals often changes a share by 10 to 60% of itself, and typically moves a centre by 0.1 eV, or by 0.3 for an early metal's d and 0.7 for a metal's p."}, "notes": ["Our DFT code projects the states on free atoms' orbitals, made orthogonal by Löwdin's method, and our own script averages over energy, so counts and shares are approximate.", "A shell's centre is the mean energy of the middle 80% of its filled states, over all its element's atoms, and its marks are the means around their 10% and 90% points. Its count includes its share of the bonds, so a formally empty shell has one too.", "What a shell has below the lowest energy that is counted, as in the 2s bands of N, O and F, is left out, so its count can be short.", "Energies are from the valence-band top, and states are counted down to −12 eV. A shell may have gaps between its marks, so its centre is a mean and needn't be a level. Weight in a distant band can pull a mark far out, and the centre too.", "The shares of the highest filled and the lowest empty state are means over any states that are degenerate with them. Those within 0.3 eV can differ, since a flatter band nearby can outweigh that state.", "The rest of the states lies in shells that aren't named, such as most elements' outer s, or in no orbital, as between the atoms. Most metals' empty p shells aren't projected on, so their neighbours' counts and shares take in part of that weight.", "The remaining notes are on the crystal's structure and ground state.", "Without a U, the gap in r²SCAN+rVV10 of a compound with moments on an open d shell can be several times too narrow.", "r²SCAN+rVV10 can choose the wrong magnetic order, or give one to a crystal that really has none."], "caution": "The crystal's structure or ground state is in some doubt; see the notes after the results.", "structure": {"cell": {"a": 12.778, "b": 9.746, "c": 6.988, "beta": 111.73}, "sites": [["Co", "4c", 0.25, 0.25, 0], ["V", "8f", 0.1062, 0.0239, 0.1927], ["C", "4e", 0, 0.415, 0.25], ["C", "4e", 0, 0.6876, 0.25], ["C", "8f", 0.0992, 0.4884, 0.3387], ["O", "8f", 0.0598, 0.0465, 0.4223], ["O", "8f", 0.1728, 0.1649, 0.1788], ["O", "8f", 0.1987, 0.0991, 0.8077], ["N", "8f", 0.0992, 0.3739, 0.839], ["H", "4e", 0, 0.304, 0.25], ["H", "4e", 0, 0.7985, 0.25], ["H", "8f", 0.1798, 0.4377, 0.4106]], "relaxed_in": "r²SCAN+rVV10", "starting_structure": "a measured one from the Crystallography Open Database"}, "values": {"filled_shells": {"Co 3d": {"electrons_per_atom": 7.1, "centre_eV": -2.21, "lower_mark_eV": -5.4, "upper_mark_eV": -0.1}, "V 3d": {"electrons_per_atom": 2.9, "centre_eV": -4.68, "lower_mark_eV": -6.4, "upper_mark_eV": -2.1}, "C 2p": {"electrons_per_atom": 2.4, "centre_eV": -6.07, "lower_mark_eV": -9.2, "upper_mark_eV": -2.9}, "O 2p": {"electrons_per_atom": 4.8, "centre_eV": -3.94, "lower_mark_eV": -6.1, "upper_mark_eV": -2.1}, "N 2p": {"electrons_per_atom": 3.2, "centre_eV": -5.17, "lower_mark_eV": -8.6, "upper_mark_eV": -2.6}, "H 1s": {"electrons_per_atom": 0.6, "centre_eV": -6.9, "lower_mark_eV": -9.5, "upper_mark_eV": -4.0}}, "shares_within_0.3_eV_of_the_valence_band_top_percent": {"Co 3d": 79, "O 2p": 9, "V 3d": 9, "C 2p": 1, "the rest": 1}, "shares_within_0.3_eV_of_the_conduction_band_bottom_percent": {"Co 3d": 55, "V 3d": 32, "O 2p": 9, "C 2p": 1, "the rest": 2}, "shares_of_the_highest_filled_state_percent": {"Co 3d": 77, "O 2p": 12, "V 3d": 9, "C 2p": 1, "the rest": 1}, "shares_of_the_lowest_empty_state_percent": {"Co 3d": 51, "V 3d": 38, "O 2p": 8, "C 2p": 1, "the rest": 2}}, "ground_state": {"method": "r²SCAN+rVV10", "program": "our DFT code", "energy_above_hull_meV_per_atom": 150, "magnetic_order": "antiferromagnetic"}, "notes_on_the_results": {"notes": ["The remaining notes are on the crystal's structure and ground state.", "Learned potentials relaxed some other structures of this formula and put them higher, and DFT didn't calculate them, so one may still be lower."]}, "run_times": {"this_property": ["Our DFT code, r²SCAN+rVV10 single point with density of states (38 atoms, 4×4×4 k-mesh, 576-point k-mesh for the density of states, spin-polarised): 16 min on 16 vCPUs (AMD EPYC)."]}}